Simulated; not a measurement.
{"formula": "VRuRhIr", "space_group": "Pmmm", "property": "orbital make-up of the electronic states", "method": {"name": "r²SCAN, with Löwdin's projections of the states", "program": "our DFT code", "known_error": "In our tests on 61 crystals, our DFT code and VASP agreed within 0.05 eV on a centre and 1 point on a share nine times in ten, but another choice of orbitals often changes a share by 10 to 60% of itself, and typically moves a centre by 0.1 eV, or by 0.3 for an early metal's d and 0.7 for a metal's p."}, "notes": ["Our DFT code projects the states on free atoms' orbitals, made orthogonal by Löwdin's method, and our own script averages over energy, so counts and shares are approximate.", "A shell's centre is the mean energy of the middle 80% of its filled states, over all its element's atoms, and its marks are the means around their 10% and 90% points. Its count includes its share of the bonds, so a formally empty shell has one too.", "Energies are from the Fermi level, and states are counted down to −12 eV, or −17 for V 3d. A shell may have gaps between its marks, so its centre is a mean and needn't be a level. Weight in a distant band can pull a mark far out, and the centre too.", "Densities of states are of both spins, and are converged to about 5%, except beside narrow peaks and in dips. Those at the Fermi level are averaged over about 0.1 eV, so beside a steep edge they take in its tail.", "The rest of the states lies in shells that aren't named, such as most elements' outer s, or in no orbital, as between the atoms. Most metals' empty p shells aren't projected on, so their neighbours' counts and shares take in part of that weight.", "These states are calculated without spin–orbit coupling, which would split Ir 5d."], "structure": {"cell": {"a": 3.775, "b": 3.784, "c": 3.794}, "sites": [["V", "1a", 0, 0, 0], ["Ru", "1f", 0.5, 0.5, 0], ["Rh", "1g", 0, 0.5, 0.5], ["Ir", "1d", 0.5, 0, 0.5]], "relaxed_in": "r²SCAN", "starting_structure": "a calculated one from the Alexandria database"}, "values": {"filled_shells": {"V 3d": {"electrons_per_atom": 3.8, "centre_eV": -2.31, "lower_mark_eV": -5.2, "upper_mark_eV": -0.5}, "Ru 4d": {"electrons_per_atom": 7.2, "centre_eV": -2.87, "lower_mark_eV": -5.5, "upper_mark_eV": -0.6}, "Rh 4d": {"electrons_per_atom": 8.2, "centre_eV": -3.27, "lower_mark_eV": -5.6, "upper_mark_eV": -0.9}, "Ir 5d": {"electrons_per_atom": 7.8, "centre_eV": -3.54, "lower_mark_eV": -5.6, "upper_mark_eV": -1.0}}, "states_at_the_fermi_level_per_eV_per_atom": 0.75, "mean_states_per_eV_per_atom_in_ranges_from_the_fermi_level": {"−1.5 to 0 eV": 1.14, "−0.3 to 0 eV": 0.85, "0 to 0.3 eV": 0.6, "0 to 1.5 eV": 1.03}, "shares_at_the_fermi_level_percent": {"Ru 4d": 35, "Rh 4d": 19, "Ir 5d": 18, "V 3d": 18, "the rest": 10}, "states_at_the_fermi_level_per_eV_per_atom_of_its_element": {"V 3d": 0.53, "Ru 4d": 1.04, "Rh 4d": 0.56, "Ir 5d": 0.55}}, "ground_state": {"method": "r²SCAN", "program": "our DFT code", "energy_above_hull_meV_per_atom": 15, "magnetic_order": "none"}, "notes_on_the_results": {"notes": ["Within 1.5 eV of the Fermi level the density of states, per eV and atom and averaged over about 0.1 eV, is highest (1.61) at the upper end of that range. Within 1.5 eV of the Fermi level it is lowest (0.50) at +0.40 eV."]}, "run_times": {"this_property": ["Our DFT code, r²SCAN single point with density of states (4 atoms, 810 k-points, 17×17×17 k-mesh for the density of states): 39 s on 4 vCPUs (AMD EPYC)."]}}